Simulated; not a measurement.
{"formula": "Zr3NiRh2Al3", "space_group": "P-62m", "property": "plasma frequency and Fermi velocity", "method": {"name": "r²SCAN", "program": "The DFT code and BoltzTraP2 26.3.1", "known_error": "In our tests on 28 metals, its plasma frequencies missed the measured ones by 13% in the median and were mostly too high, most of all in the magnets Fe and FeSn, at 1.7 and 2.6 times the measured."}, "notes": ["BoltzTraP2 interpolated the bands from 800 irreducible k-points. The sums over the Fermi surface are at 300 K, without spin–orbit coupling. The plasma frequency is Drude's, unscreened. All electrons are taken to have one mean free path λ, which isn't calculated. Correlations that make electrons heavier are left out."], "values": {"plasma_frequency_eV": 3.32, "rms_fermi_velocity_1e5_m_per_s": 3.73, "resistivity_times_mean_free_path_1e-16_ohm_m2": 18.9, "lowest_plasma_frequency_eV": 1.85, "highest_plasma_frequency_eV": 5.13, "resistivity_times_mean_free_path_along_best_axis_1e-16_ohm_m2": 8.28, "resistivity_times_mean_free_path_along_worst_axis_1e-16_ohm_m2": 52.5}, "structure": {"cell": {"a": 7.091, "c": 3.452}, "sites": [["Zr", "3f", 0.4059, 0, 0], ["Ni", "1a", 0, 0, 0], ["Rh", "2d", "1/3", "2/3", 0.5], ["Al", "3g", 0.755, 0, 0.5]], "relaxed_in": "r²SCAN", "starting_structure": "a calculated one from the Open Quantum Materials Database"}, "ground_state": {"method": "r²SCAN", "program": "dft", "energy_above_hull_meV_per_atom": 0, "magnetic_order": "none"}, "notes_on_the_results": {"notes": ["The plasma frequency is 1.85 eV in the ab plane and 5.13 along c, with a root mean square of 3.32. On their own k-mesh, these sums have 0.51 states per eV and atom at the Fermi level.", "The resistivity times λ is 52.5 × 10⁻¹⁶ Ω m² in the ab plane and 8.28 along c, with a harmonic mean of 18.9."]}, "run_times": {"this_property": ["r²SCAN single point with band energies (9 atoms, 432 k-points, bands at 64 k-points): 24 s on 4 vCPUs (AMD EPYC).", "r²SCAN single point with band energies, 6 runs (9 atoms, 432 k-points): from 13 s (bands at 140 k-points) to 34 s (bands at 800 k-points) on 16 vCPUs (AMD EPYC), summing to 1.8 min.", "BoltzTraP2, band interpolation and Boltzmann transport, 4 runs (9 atoms, 6 bands): from 4 s (294 irreducible k-points) to 7 s (800 irreducible k-points) on 4 vCPUs (Intel Xeon), summing to 22 s.", "Together these used 32 vCPU-minutes."]}}